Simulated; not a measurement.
{"step": "H in the O vacancy → the vacancy + H on a nearby anion, in a cell of charge +1", "site": "a vacancy of O", "place": "6.3 Å into the amorphous HfO₂ from interface 1, monolayer WSe₂ under amorphous HfO₂", "stack": "amorphous HfO₂ on monolayer WSe₂", "series": ["the reactions of one O vacancy (at O142, a vacancy of O) in a stack of amorphous HfO₂ on monolayer WSe₂, by the reagent", "the step H in the O vacancy → the vacancy + H on a nearby anion, in a cell of charge +1, at the O vacancy of amorphous HfO₂ in a stack of amorphous HfO₂ on monolayer WSe₂, by its depth at interface 1, monolayer WSe₂ under amorphous HfO₂"], "model": "The clean cell has 210 atoms and is 13.2 × 11.4 Å in the plane. It repeats 6 Å of monolayer WSe₂ and 14 Å of amorphous HfO₂, with no vacuum. The periodic stack alternates unstrained monolayer WSe₂ with amorphous HfO₂, whose outermost O atoms are 12 Å apart, across van der Waals gaps. Two Se atoms have weak bonds, of 3.2 and 3.3 Å, to exposed Hf. The oxide's faces have 2.7 hydroxyl groups per nm². The oxide was melted and quenched alone, between flat walls, on the learned potential NEP89, and then annealed on the learned potential PET-MAD, while a restraint kept the film from polarising along the normal. This one was chosen from 8 that r²SCAN+rVV10 relaxed, by their energies, gaps, built-in fields and odd coordinations. r²SCAN+rVV10 aged it by keeping whichever of 126 local disturbances lowered it, and relaxed its atoms and its period. It is one model of many possible local structures.", "method": "Plane-wave PAW DFT in our DFT code, with waves that fade out about a cutoff of 510 eV and end at 561, the one k-point (¼, ¼, ¼) and 0.01 eV of Gaussian smearing. A model of springs sketched routes for this step, with its possible partners and the sides from which they meet. PET-MAD and another learned potential followed those, and proposed 6 routes. The meta-GGA r²SCAN took a single point at each one's top, and relaxed the ends of the lowest 1, with all atoms free in a fixed lattice. It ran a climbing-image nudged elastic band of five inner images on 1 of them. The values in the screened hybrid HSE06 and the double range-separated hybrid HISS are single points on r²SCAN's structures. In this stack r²SCAN has rVV10 and HSE06 has D3(BJ), and the others have no dispersion. A charge's periodic images are removed by this study's own solution of Komsa and Pasquarello's model for layered dielectrics. A band edge is the bulk's in the same functional, lined up by the potential in its layer. In the model that corrects for periodic images, the sheet has its bulk crystal's permittivities over one layer's spacing, and a further 0.6 Å of vacuum, with smoothed edges, parts it from the insulator on each side. That width was fitted to the far atoms' potentials in 58 charged states of such stacks with glasses, and in five with h-BN. Every functional's start, top and end were solved with a search for lower electronic states. This is one step at one site of one model, and another mechanism can be lower. The energies have no vibrations, tunnelling or temperature.", "known_errors": "Against 10 measured activation energies of H₂'s reaction with dangling bonds and of the H's loss, with zero-point terms, HSE06 was 0.35 eV off on average (16% of their size). That missed our marks, but beat predicting no change between like cases. The others' mean misses were: HISS 0.36 eV (17%), r²SCAN 0.39 eV (18%). At the Si and Ge of a channel, its barriers counted from H₂ in the gas were on average 0.33 eV too low (21%), and its energies to free an H atom 0.48 eV too high (18%). Some of the measured barriers count from H₂ dissolved in the oxide, which could move that first error by 0.1 eV (6%) either way. Those are all in Si, SiGe, SiC or SiO₂, and no other material's, passivant's or step's energy was checked. In 162 cases drawn at random, a wider search from another seed found a top over 0.1 eV lower in r²SCAN for 11, by up to 1.05 eV (65% of its barrier). In 124 cases, VASP's r²SCAN barrier on the same structures differed by 0.01 eV on average (0.9%).", "notes": ["In r²SCAN O110 has left its own site at the end, and lies 0.3 Å from the vacancy's. So the vacancy has moved, and the energies that use the end include that move.", "In r²SCAN the program warned that an end may lie above its minimum, which would make the barrier from it too low.", "In r²SCAN an atom over 5 Å away moves by over 0.4 Å between the ends, so the energies may include a change in the stack itself.", "In r²SCAN the path passes a well of at least 0.41 eV, so it is more than one step, and only one of its tops was climbed.", "In r²SCAN the path dips at least 0.13 eV under its start on that side of the top, so the barrier from that dip is higher.", "The hybrids' values are single points on r²SCAN's path.", "In HSE06, HISS and r²SCAN the top has an electron in the stack's own bands, or on atoms further from the site. Its energy then may depend on this thin cell, so no barrier or reaction energy uses it.", "In HSE06, HISS and r²SCAN the end has two electrons in the stack's own bands, or on atoms further from the site. Its energy then may depend on this thin cell, so no barrier or reaction energy uses it."], "conventions": "The reaction energy is the end's less the start's. Each is this route's own local minimum, with the reactants or the products side by side, and their lowest form can lie well under it. Atoms keep their numbers in the clean stack, but for added ones and the site's own H, which follow those, and z runs across the layers. Each near atom is given in one periodic image, so a bond may cross the cell's edge. An IAO charge is an atom's charge in our DFT code's intrinsic atomic orbitals. This thin cell's gap is wider than the bulk's, so it can hold a carrier on atoms that it would leave in a thick layer.", "bonds_in_r²SCAN": {"broken": ["Hf54–O148", "Hf72–H211", "Hf75–H211", "Hf87–O110"], "formed": ["W6–W17", "W6–W20", "Se7–Hf94", "W17–W20", "Hf75–O110", "O120–H211"]}, "paths": {"r²SCAN": {"note": "These energies are of the electronic state that the band followed. With the atoms unmoved, the search for lower states lowered the top by 0.28 eV. Only the start, top and end were searched.", "distance_along_it_angstrom": [0.0, 1.69, 3.13, 4.64, 5.68, 6.64, 7.57], "uncorrected_energy_eV": [0.0, 0.28, -0.13, 2.94, 1.97, 2.02, 1.89], "lengths_angstrom": {"W6–W17": [3.33, 3.33, 3.33, 3.26, 2.99, 2.99, 2.98], "W6–W20": [3.31, 3.31, 3.31, 3.25, 2.99, 2.99, 2.99], "Se7–Hf94": [3.41, 3.43, 3.38, 3.26, 3.01, 3.01, 3.0], "W17–W20": [3.31, 3.31, 3.31, 3.26, 2.97, 2.97, 2.97], "Hf53–H211": [2.98, 2.82, 3.14, 2.61, 2.47, 2.28, 2.41], "Hf54–O148": [2.3, 2.37, 2.55, 2.53, 3.06, 3.04, 3.12], "Hf72–H211": [2.17, 3.19, 3.81, 2.74, 2.46, 2.48, 2.77], "Hf75–O110": [3.53, 2.71, 2.14, 2.27, 2.35, 2.32, 2.2], "Hf75–H211": [2.09, 1.91, 2.27, 2.17, 2.61, 2.72, 3.12], "Hf87–O110": [2.11, 2.33, 3.5, 3.75, 3.77, 3.78, 3.65], "O120–H211": [2.73, 2.42, 2.46, 2.25, 1.91, 1.62, 0.98]}}}, "hydrogen's_vibrations_in_r²SCAN": {"moving_atoms_with_all_others_held": ["H211"], "harmonic_modes_per_cm": {"start": [779, 892, 1233], "top": ["961i", 906, 1278], "end": [802, 919, 3356]}, "zero_point_energy_to_add_eV": {"barrier": {"H": -0.045, "D": -0.032}, "reverse_barrier": {"H": -0.179, "D": -0.127}, "reaction_energy": {"H": 0.135, "D": 0.095}}}, "electrons_in_HSE06": {"gap of monolayer WSe₂, eV": 1.75, "start": {"iao_charges": {"H211": -0.35, "Hf75": 1.5, "Hf72": 1.56, "Hf53": 1.57, "O120": -0.8}}, "top": {"iao_charges": {"H211": 0.16, "Hf75": 1.42, "Hf72": 1.59, "Hf53": 1.54, "O120": -0.77}, "hirshfeld_spins": {"Hf75": 0.2, "H211": 0.18, "O110": 0.14, "W35": -0.12}}, "end": {"iao_charges": {"H211": 0.38, "Hf75": 1.55, "Hf72": 1.59, "Hf53": 1.56, "O120": -0.76}}}, "ends_in_r²SCAN": {"start": [{"atom": "H211", "bonds_angstrom": {"Hf75": 2.088, "Hf72": 2.173}, "bond_angles_degrees": [146.7]}, {"atom": "Hf75", "bonds_angstrom": {"O133": 2.003, "O179": 2.03, "O180": 2.053, "O148": 2.06, "H211": 2.088, "O169": 2.152}}, {"atom": "Hf72", "bonds_angstrom": {"O189": 2.024, "O110": 2.026, "O197": 2.146, "O182": 2.17, "H211": 2.173, "O192": 2.247, "O199": 2.467}}, {"atom": "Hf53", "bonds_angstrom": {"O133": 1.994, "O120": 2.08, "O134": 2.086, "O110": 2.099, "O167": 2.143, "O161": 2.206}}, {"atom": "O120", "bonds_angstrom": {"Hf53": 2.08, "Hf91": 2.126, "Hf97": 2.186}, "bond_angles_degrees": [100.2, 124.4, 130.7]}], "end": [{"atom": "H211", "bonds_angstrom": {"O120": 0.98}}, {"atom": "Hf75", "bonds_angstrom": {"O148": 2.009, "O133": 2.021, "O179": 2.026, "O180": 2.089, "O110": 2.203, "O169": 2.222}}, {"atom": "Hf72", "bonds_angstrom": {"O189": 2.018, "O197": 2.029, "O110": 2.107, "O182": 2.113, "O192": 2.226, "O199": 2.426}}, {"atom": "Hf53", "bonds_angstrom": {"O133": 1.994, "O161": 2.069, "O134": 2.073, "O167": 2.076, "O110": 2.172, "O120": 2.239}}, {"atom": "O120", "bonds_angstrom": {"H211": 0.98, "Hf53": 2.239, "Hf97": 2.282, "Hf91": 2.295}, "bond_angles_degrees": [87.9, 99.6, 105.3, 108.1, 122.8, 129.3]}]}, "near_atoms_in_r²SCAN_angstrom": {"start": {"H211": [-0.77, -0.25, -0.19], "O110": [-0.72, 0.4, -2.47], "Hf75": [-1.53, 1.41, 0.82], "O120": [1.82, 0.28, -0.91], "O148": [-1.98, -0.27, 1.91], "Hf53": [0.7, 1.79, -1.8], "O133": [-0.24, 2.55, -0.21], "Hf72": [-0.91, -1.54, -1.93], "O199": [-0.25, -2.9, 0.02], "O183": [-0.13, -2.01, 2.37], "Hf97": [2.98, 0.52, 0.92], "O111": [1.85, 2.15, 1.32], "O112": [2.37, -1.2, 1.89], "Hf66": [-1.89, -2.29, 1.32], "O189": [0.96, -1.8, -2.67], "O192": [-2.72, -1.84, -0.63], "O179": [-3.46, 1.19, 0.23], "O138": [2.45, -2.88, -0.41], "Hf91": [2.8, -1.4, -1.77], "O161": [-0.6, 2.64, -3.37], "O167": [2.07, 3.32, -1.18], "O116": [4.03, -0.81, -0.24], "O197": [-2.11, -1.3, -3.69], "O134": [2.0, 1.99, -3.41], "Hf87": [-2.03, 0.93, -4.04], "O163": [4.3, 1.13, -2.44], "Hf54": [-3.75, -0.24, 3.38], "Hf94": [-6.01, 0.68, -5.45], "Se7": [6.51, -0.35, -8.62], "W6": [4.82, -1.33, 9.87], "W17": [-5.05, -1.32, 9.81], "W20": [6.47, 1.54, 9.83]}, "top, those over 0.1 Å from the start": {"H211": [0.0, 0.0, 0.0], "O110": [-0.65, 0.16, -0.95], "Hf75": [-1.44, 1.44, 0.75], "O120": [2.01, 0.37, -0.93], "O148": [-1.85, -0.36, 1.69], "Hf53": [0.83, 1.86, -1.63], "O133": [-0.14, 2.73, -0.11], "Hf72": [-0.83, -1.67, -2.0], "O199": [-0.25, -2.8, -0.13], "O183": [-0.09, -2.17, 2.3], "O111": [1.98, 2.26, 1.36], "Hf66": [-1.92, -2.42, 1.3], "O189": [1.02, -1.6, -2.77], "O138": [2.48, -2.73, -0.55], "Hf91": [3.0, -1.22, -1.87], "O161": [-0.58, 2.03, -3.17], "O167": [2.08, 3.43, -1.15], "O116": [4.12, -0.82, -0.16], "O197": [-1.99, -1.08, -3.64], "O134": [2.09, 2.01, -3.31], "Hf87": [-2.19, 0.98, -4.26], "O163": [4.29, 0.76, -2.45], "Hf94": [-6.03, 0.71, -5.56]}, "end, those over 0.1 Å from the start": {"H211": [0.95, -0.17, -0.51], "O110": [-0.71, 0.31, -1.11], "Hf75": [-1.48, 1.41, 0.63], "O120": [1.81, 0.21, -0.79], "O148": [-1.45, -0.43, 1.42], "Hf53": [0.66, 1.88, -1.74], "O133": [-0.17, 2.74, -0.14], "O183": [-0.14, -2.29, 2.5], "Hf97": [3.09, 0.51, 1.08], "Hf66": [-1.94, -2.43, 1.26], "O189": [0.99, -1.68, -2.65], "Hf91": [2.96, -1.51, -1.77], "O161": [-0.73, 2.27, -3.23], "O197": [-1.97, -0.98, -3.59], "O134": [1.95, 1.86, -3.37], "Hf87": [-2.28, 1.02, -4.33], "Hf54": [-3.82, -0.27, 3.45], "Hf94": [-6.08, 0.66, -5.62], "Se7": [6.58, -0.32, -8.4], "W6": [5.0, -1.23, 9.84], "W17": [-5.22, -1.21, 9.79], "W20": [6.49, 1.36, 9.81]}}, "run_times": ["r²SCAN relaxation in our DFT code (210 atoms): 117 s on 16 vCPUs (AMD EPYC).", "r²SCAN single point with a search for lower states in our DFT code (210 atoms): 329 s on 32 vCPUs (AMD EPYC).", "sketches of the reaction's routes from a model of springs: 5 s on 2 vCPUs (AMD EPYC).", "searches for saddles and their ends with a learned potential, and not DFT (210 atoms): 121 s on one shared H100.", "r²SCAN single point in our DFT code, 6 runs (210 atoms): 92 to 256 s each on 16 vCPUs (AMD EPYC, Intel Xeon).", "r²SCAN relaxation of a reaction's end in our DFT code, 8 runs (210 atoms): 306 to 1,122 s each on 16 vCPUs (Intel Xeon).", "r²SCAN relaxation of a reaction's end in our DFT code, 4 runs (210 atoms): 15 to 25 s each on one H100.", "search of the reaction's routes with the learned potential PET-MAD (210 atoms): 1,236 s on 16 vCPUs (Intel Xeon).", "r²SCAN elastic band in our DFT code (210 atoms): 119 s on one H100.", "r²SCAN single point with a search for lower states in our DFT code, 3 runs (210 atoms): 29 to 74 s each on one H100.", "HSE06 single point with a search for lower states in our DFT code, 4 runs (210 atoms): 66 to 179 s each on one H100.", "HISS single point with a search for lower states in our DFT code, 4 runs (210 atoms): 94 to 171 s each on one H100.", "r²SCAN displacements of hydrogen in our DFT code, 3 runs (210 atoms): 309 to 488 s each on 16 vCPUs (AMD EPYC)."]}